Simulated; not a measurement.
{"fragment": "AlCl3", "formula": "AlCl3", "face": "γ-TiAl(110)", "about": "Part of a network of reactions for the thermal atomic layer deposition of TiAl on itself. The slab was cut from the crystal at rev-vdW-DF2's lattice (a = 2.808, c = 4.064 Å), and is 8.4 Å thick, with its lowest 57% of atoms held and Al outermost. Its indices are those of the usual four-atom cell, whose a is √2 times that one. In rev-vdW-DF2 it had the lowest surface energy, by only 1 to 3%, of 8 endings of 5 low-index faces that aren't polar, each in its smallest cell, at chemical potentials midway between those of the film's equilibria with its two neighbouring solids. In rev-vdW-DF2's tests of this slab with Cl, CO and an adatom, a finer k-mesh than the energies' moved an energy of adsorption by up to 0.02 eV (1.3%), a wider cell (where the site was the same) by 0.02 eV (1.4%), and more held layers by 0.09 eV (6.0%), where the percentages are of those energies' mean size. The film is taken to be this form of the crystal, though it may grow in another, or be amorphous. The clean slab has no moment in rev-vdW-DF2, but r²SCAN+rVV10 has a magnetic state that is 5 meV an atom lower, which isn't used.", "method": "Plane-wave PAW DFT. rev-vdW-DF2 made the structures and vibrations, from starts that learned potentials proposed, and r²SCAN+rVV10, optB88-vdW and RPBE are single points on those structures. optB88-vdW is close kin to rev-vdW-DF2, so their agreement shows little, and RPBE has no dispersion, so it binds large fragments too weakly. A star marks what is adsorbed. Each fragment is alone in its cell on a clean face, where a film that grows is crowded and rough. Energies are electronic, with no zero-point energy unless they say so. The slab is Al48Ti36, with its lowest 48 atoms held, in a cell of 1.37 nm² by 25 Å, with a dipole correction. Its k-mesh is 2×2 shifted for structures and 3×3 for energies, which are extrapolated from a Gaussian smearing of 0.2 eV. Each energy had a search for lower electronic states. rev-vdW-DF2's also tested for a magnet, and the other methods have spin only where it found one. Free molecules and solids were relaxed in rev-vdW-DF2 too, in cells and meshes of their own, and each method has one cutoff for them and the slab. Atoms count as bonded within 1.22 times the sum of their covalent radii plus 0.1 Å, and hollows of different stacking aren't told apart. Wavenumbers are with the slab held still, so by the reduced mass the stretch of a bond to one of its atoms is too low, by up to about half where that atom is much the lighter.", "search": "The learned potential PET-MAD relaxed 112 starts, which were made by bringing the free molecule down onto the face, and as that could put its centre on the slab, 48 more that were docked. It then tried 64 changes to the lowest. Another learned potential relaxed 144 more starts. DFT relaxed 3 of the proposed structures.", "known_errors": ["Against 9 binding energies of H, O and small molecules on Ru, Rh and Ir, derived from measurements, the mean absolute error was 0.33 eV (29% of the mean size) in rev-vdW-DF2, 0.49 (43%) in r²SCAN+rVV10, 0.33 (29%) in optB88-vdW and 0.29 (25%) in RPBE. In rev-vdW-DF2, all of them were too strong. RPBE's error is mostly that of NH₃ and two alkanes, which it binds too weakly or not at all. In rev-vdW-DF2, 7 differences between them of over 0.2 eV (0.61 on average) were 25% off, and 100% had the right sign. So rev-vdW-DF2 missed our pass mark (0.2 eV and 25%, with differences under 50% off and 85% right in sign). Trends between faces are barely tested. No measured case had a halogen, a precursor or a large ligand, or was on Mo or a compound.", "In all 26 whole reactions that were checked against tabulated enthalpies (of metal halides, carbonyls and RuO₄), all four methods put the way from the gaseous precursor to the film too far uphill, by a mean 1.6 to 1.9 eV a molecule (47% to 57% of the mean size). Their spread doesn't show this error, and how it's shared among the steps is unknown.", "A random 75 early fragments were searched again, about three times as hard and from another seed. In rev-vdW-DF2 that found a state over 0.1 eV lower (3% of a mean formation energy) in 6 of them, by at most 0.8 eV. The larger ones among them had had about 50 to 65 starts on PET-MAD, where later ones have 112."], "adsorption_energy_eV": {"reaction": "AlCl3(g) → AlCl3*", "rev-vdW-DF2": -2.0, "r²SCAN+rVV10": -2.12, "optB88-vdW": -2.0, "RPBE": -1.22, "range": "0.90 eV, 49% of their mean size (0.12 eV without RPBE)", "signs": "agree"}, "formation_energy_eV": {"reaction": "Al(solid) + 3 HCl(g) → AlCl3* + 1.5 H2(g)", "rev-vdW-DF2": -5.01, "r²SCAN+rVV10": -5.25, "optB88-vdW": -5.28, "RPBE": -4.11, "range": "1.17 eV, 24% of their mean size (0.27 eV without RPBE)", "signs": "agree"}, "desorption": {"about": "Whole, by detailed balance with an ideal gas, assuming that every collision sticks with no barrier, on 15 sites a nm². It may react sooner. The adsorbate's atoms vibrate harmonically on a rigid slab, with imaginary modes and those under 50 cm⁻¹ raised to that, which understates the entropy of what is loosely bound.", "°C": [200, 300, 400], "rev-vdW-DF2_zero_point_change_on_adsorbing_eV": 0.01, "free_energy_of_adsorption_at_10_Pa_eV": {"rev-vdW-DF2": [-0.75, -0.5, -0.25], "r²SCAN+rVV10": [-0.87, -0.62, -0.37], "optB88-vdW": [-0.74, -0.49, -0.25], "RPBE": [0.04, 0.28, 0.53]}, "log10_rate_constant_per_s": {"rev-vdW-DF2": [-4.1, -0.6, 1.9], "r²SCAN+rVV10": [-5.4, -1.6, 1.0], "optB88-vdW": [-4.1, -0.5, 1.9], "RPBE": [4.2, 6.3, 7.7], "range": [9.6, 7.9, 6.7], "range_without_RPBE": [1.3, 1.1, 0.9]}}, "in_rev-vdW-DF2": {"bonded": "Al to 4 Al and 1 Ti; Cl to 1 Al (×2)", "bonds_to_the_slab_Å": {"Al1–Ti(s)": [2.74], "Al1–Al(s)": [2.86, 2.86, 2.98, 2.98], "Cl3–Al(s)": [2.36], "Cl4–Al(s)": [2.36]}, "own_bonds_Å": {"Al1–Cl2": 2.17, "Al1–Cl3": 2.36, "Al1–Cl4": 2.36}, "bader_charge_e": -1.23, "bader_charges_e": {"Al1": 1.33, "Cl2": -0.82, "Cl3": -0.87, "Cl4": -0.87}, "work_function_eV": {"clean": 4.29, "with_it": 4.94}, "d_band_centre_of_the_bonded_atoms_when_clean_eV": 1.13, "largest_move_of_a_slab_atom_Å": 0.17, "wavenumbers_cm-1": "30 58 64 92 126 142 162 179 199 305 311 443", "poses_and_their_eV_above_it_on_the_structures_mesh": [["Al to 4 Al and 1 Ti; Cl to 1 Al (×2)", 0.0], ["Al to 4 Al and 1 Ti; Cl to 1 Al (×3)", 0.02]], "structure_Å": "Al1 0.00 0.00 1.53; Cl2 0.00 -1.71 2.86; Cl3 -1.74 1.27 2.48; Cl4 1.74 1.27 2.48; Ti(s) 0.00 -0.05 -1.21; Al(s) 2.07 -1.48 -0.03; Al(s) -2.07 -1.48 -0.03; Al(s) 2.11 1.36 0.15; Al(s) -2.11 1.36 0.15"}, "run_times": ["a search for a fragment's poses with the learned potential PET-MAD (88 atoms): 583 s on 16 vCPUs (AMD EPYC).", "relaxations with a learned potential, and not DFT (88 atoms): 26 s on one shared H100.", "rev-vdW-DF2 relaxation of a slab, 4 runs (84 to 88 atoms): 24 to 184 s each on 16 vCPUs (AMD EPYC, Intel Xeon).", "rev-vdW-DF2 single point on a slab, with a search for lower electronic states, 4 runs (84 to 88 atoms): 22 to 260 s each on 16 vCPUs (AMD EPYC).", "r²SCAN+rVV10 single point on a slab, with a search for lower electronic states, 2 runs (84 to 88 atoms): 85 to 200 s each on 16 vCPUs (AMD EPYC).", "optB88-vdW single point on a slab, with a search for lower electronic states, 2 runs (84 to 88 atoms): 35 to 47 s each on 16 vCPUs (AMD EPYC).", "RPBE single point on a slab, with a search for lower electronic states, 2 runs (84 to 88 atoms): 26 to 33 s each on 16 vCPUs (AMD EPYC).", "rev-vdW-DF2 force constants of an adsorbate by finite differences in the DFT code (88 atoms): 481 s on 16 vCPUs (Intel Xeon)."]}